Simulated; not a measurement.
{"formula": "AgBO2", "space_group": "C2/c", "property": "electronic permittivity and Born charges", "method": {"name": "HSE06 perturbation theory, with the ions held, on the structure from r²SCAN+rVV10", "program": "dft", "known_error": "In our tests of HSE06 on 19 crystals without moments, the electronic permittivity was typically 2% from the measured one, and at worst 35% too low."}, "notes": ["The indices and the reflectance, at normal incidence, hold well below the gap and above the vibrations, and the polarisability is by Clausius and Mossotti's relation. A single permittivity is a mean over directions, and the single index and the reflectance follow from the mean electronic permittivity. The principal indices are listed lowest first, and the birefringence is their spread.", "Tensors have x along a and y in the plane of a and b, and a Born tensor is that of the atom at its site's listed position, with a row for each direction of the field.", "The structure's stability wasn't tested in HSE06.", "The remaining notes are on the crystal's structure and ground state.", "r²SCAN+rVV10 puts Cu's and Ag's filled d levels too high, so such a compound's gap is typically 0.8 to 1.5 eV too narrow, and can close."], "caution": "The crystal's structure or ground state is in some doubt; see the notes after the results.", "values": {"electronic_permittivity": 3.31, "refractive_index": 1.82, "principal_refractive_indices": [1.781, 1.827, 1.852], "birefringence": 0.071, "reflectance_below_the_gap": 0.085, "electronic_polarisability_Å3_per_formula_unit": 4.97, "electronic_permittivity_tensor": [[3.35, 0, 0.03], [0, 3.17, 0], [0.03, 0, 3.42]], "born_charges_e": [{"site": "Ag", "mean": 1.24, "tensor": [[1.53, 0, 0.31], [0, 1.23, 0], [0.42, 0, 0.96]]}, {"site": "B", "mean": 2.19, "tensor": [[2.06, 0, -0.43], [0, 1.58, 0], [-0.53, 0, 2.92]]}, {"site": "O", "mean": -1.71, "tensor": [[-1.8, 0.54, 0.06], [0.22, -1.41, -0.03], [0.06, 0.03, -1.94]]}]}, "structure": {"cell": {"a": 6.25, "b": 8.13, "c": 4.022, "beta": 110.76}, "sites": [["Ag", "4e", 0, 0.1245, 0.25], ["B", "4e", 0, 0.5022, 0.25], ["O", "8f", 0.1294, 0.4054, 0.5698]], "relaxed_in": "r²SCAN+rVV10", "starting_structure": "a calculated one from the Alexandria database"}, "ground_state": {"method": "r²SCAN+rVV10", "program": "dft", "energy_above_hull_meV_per_atom": 87, "magnetic_order": "none"}, "notes_on_the_results": {"notes": ["The remaining notes are on the crystal's structure and ground state.", "Another structure of this formula, one from the Materials Project in space group Pbcn, lies 85 meV per atom below the crystal."]}, "run_times": {"this_property": ["HSE06 single point (8 atoms, 45 k-points): 9 s on 16 vCPUs (Intel Xeon).", "HSE06 DFPT permittivity and Born charges with their ground state (8 atoms, 45 k-points, further k-points of its own for the field's response): 43 s on 16 vCPUs (Intel Xeon).", "Together these used 14 vCPU-minutes."]}}